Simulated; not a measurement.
{"molecule": "IrS3", "what": "How iridium trisulfide ionises, takes up an electron and breaks into ions, in the gas", "formula": "IrS3", "about": "Each species is calculated as one molecule in vacuum, in its lowest form found. Molecules are chosen to fill series, and some have never been made.", "series": ["The ions of MS3, in the gas", "The ions of IrSₙ, in the gas", "Ions by the loss of S from MS3, in the gas", "Ions by the loss of S from IrSₙ, in the gas"], "method": {"program": "PySCF 2.15.1, with density fitting. Our own code converges most of its orbitals, by direct minimisation, moves the atoms, and does some of its sums in a faster order.", "structures": "Relaxed in ωB97X-D3(BJ) and def2-TZVP (def2-SVP on C and H past 12 atoms), with core potentials beyond Kr, and with diffuse s and p functions for an anion. Differences of its forces gave the harmonic vibrations. Hirshfeld's charges and spins rest on spherical, spin-restricted Hartree–Fock atoms in their ground configurations, with fractional fillings.", "search": "A neutral's shapes, conformers and spins were searched with the learned potential OrbMol-v2, and then with DFT. Each ion was relaxed in its likely spins, first in def2-SVP, from the neutral's structure, from forms that the potential proposed and, with up to 8 atoms, from stretched and bent ones. It's the lowest form that any start reached, even if its bonds changed. Other isomers weren't searched for, and may lie lower. For IrS3⁺, a low form with other bonds that the search had passed over was then tried in ωB97M-V. Whatever its spin, such a further form is given only if, with the shared terms, it's over 0.05 eV below the first in ωB97M-V, and below it in another functional too.", "energies": "Differences of single points on those structures, with all electrons and scalar relativity (X2C), in x2c-TZVPPall with diffuse s, p and d functions (on H, x2c-TZVPall with a diffuse s). Each electronic state is the lowest found in ωB97X-D3(BJ), and the other methods start from it. Open shells are unrestricted, and so is a singlet where that was found to lower it. The main method is ωB97M-V, whose VV10 term is added after convergence, and B2GP-PLYP is a double hybrid. Each species has the spin that is lowest in ωB97M-V, unless all three other functionals put another lower. PBE0, and r²SCAN more so, tend to spread a hole or an extra electron too widely, which makes such ions too stable. An anion counts only if it holds its electron, in ωB97M-V and at its own structure, since the energy of one that doesn't depends on the basis.", "CCSD(T)": "On BHandHLYP's determinant of the same state, in x2c-QZVPPall with diffuse s to f functions (on H, x2c-TZVPPall with diffuse s and p). The empty orbitals are cut to the natural ones with fillings over about 10⁻⁴, and MP2 adds the rest. The valence is correlated, with the outer core of groups 1 to 12 and the filled d shell of groups 13 and 14. It isn't extrapolated to a complete basis.", "shared_terms": "Every method's value includes the same spin–orbit shift, from two-component X2C with Boettger's screening, in a split-valence basis, with 30% exact and 70% non-collinear Slater exchange, whose spin part is scaled where a transition metal's spin would otherwise change. In tests that scaling itself lowered a state by up to 0.14 eV (2% of an ionisation energy), and which states had it isn't recorded. The shift can also miss much of a degenerate level's lowering, which matters most in small radicals of heavy metals. Adiabatic values and thresholds are for 0 K, with the same unscaled zero-point energies. Vertical ones have none. An affinity is positive where the anion lies below the neutral."}, "checks_against_measurements": ["On 24 measured vertical ionisation energies of transition metals' compounds (d⁰ and d¹⁰ halides and oxides, metallocenes and two carbonyls), ωB97M-V is off by a mean of 0.22 eV (2.3%), which passes the limit of 5% that was set beforehand, as do its trends. It had no case like this one, so this counts as unchecked.", "On 23 measured adiabatic ionisation energies of transition metals' compounds (small oxides, carbonyls, Cp compounds and three monofluorides), ωB97M-V is off by a mean of 0.22 eV (2.9%), which passes the limit of 5% that was set beforehand, as do its trends. It had no case like this one, so this counts as unchecked.", "On 36 measured adiabatic electron affinities of transition metals' compounds (mostly oxides and carbonyls, with only two halides), ωB97M-V is off by a mean of 0.20 eV (9.8%), which passes the limit of 12% that was set beforehand, as do its trends. It had no case like this one, so this counts as unchecked.", "On 14 measured vertical detachment energies (two thirds of them of metal halides' closed-shell anions), ωB97M-V is off by a mean of 0.13 eV (2.7%), but that is too few to judge. It gave no value for 1 more. Its mean signed error is -2.0%, and its largest is 0.22 eV. Its differences between related molecules are 17% off, and 5 of the 5 that are clearly not zero have the right sign. The other methods' mean errors are PBE0-D3(BJ) 11.1% on 14, r²SCAN-D4 15.0% on 14, B2GP-PLYP-D3(BJ) 5.4% on 14, CCSD(T) 1.2% on 14.", "On 16 measured thresholds of dissociative ionisation (of halomethanes, three hydrides and three carbonyls), ωB97M-V is off by a mean of 0.25 eV (2.1%), which passes the limit of 3% that was set beforehand, as do its trends. It had no case like this one, so this counts as unchecked.", "Vertical affinities and the other thresholds have no check of their own."], "check_of_the_search": "120 of these molecules, of up to 25 atoms, were drawn at random and calculated again from other starts, with twice the search. Of 63 main-group ones, 59 kept their ionisation energies and adiabatic affinity within 0.05 eV (about 0.5% of an ionisation energy), and in 1 a value changed by over 0.2 eV or only one search found the ion. Of 57 with a transition metal, 54 kept their ionisation energies and adiabatic affinity within 0.05 eV (about 0.5% of an ionisation energy), and in none a value changed by over 0.2 eV or only one search found the ion.", "check_in_a_second_code": "Psi4 1.11 repeated ωB97M-V's single points for 56 small molecules drawn at random, from its own first guess and with no search for the electronic state. Of 99 adiabatic ionisation energies and affinities, 88 agree within 0.02 eV (about 0.2% of an ionisation energy, or 1% of an affinity), and 9 differ by over 0.1 eV. In 8 of those Psi4's total energies are the higher, as they would be if it stopped in a higher state. The median difference is 0.3 meV. ", "doubts": ["Some of these results are doubtful; see the notes after them."], "ionisation": {"vertical_ionisation_energy": {"eV": {"ωB97M-V": 8.81, "PBE0-D3(BJ)": 8.83, "r²SCAN-D4": 8.7, "B2GP-PLYP-D3(BJ)": 7.9, "CCSD(T)": 8.38}, "agreement": "They agree on its sign, and span 0.93 eV (11% of ωB97M-V's).", "of_which_eV": {"spin–orbit": 0.04}}, "adiabatic_ionisation_energy": {"eV": {"ωB97M-V": 8.7, "PBE0-D3(BJ)": 8.77, "r²SCAN-D4": 8.7, "B2GP-PLYP-D3(BJ)": 7.98, "CCSD(T)": 8.43}, "agreement": "They agree on its sign, and span 0.79 eV (9% of ωB97M-V's).", "of_which_eV": {"zero-point": 0.02, "spin–orbit": 0.03}}, "the_ion's_relaxation_from_the_neutral's_structure_in_ωB97M-V_eV": -0.13, "the_orbital_that_is_emptied_in_ωB97M-V": {"percent_on": {"S 3p": 71, "Ir 5d": 29}, "rms_radius_Å": 2.0, "without_that_electron_it_is_a": "singlet"}}, "attachment": {"vertical_electron_affinity": {"eV": {"ωB97M-V": 3.26, "PBE0-D3(BJ)": 3.18, "r²SCAN-D4": 3.05, "B2GP-PLYP-D3(BJ)": 3.32, "CCSD(T)": 3.09}, "agreement": "They agree on its sign, and span 0.27 eV (8% of ωB97M-V's).", "of_which_eV": {"spin–orbit": -0.05}}, "adiabatic_electron_affinity": {"eV": {"ωB97M-V": 3.33, "PBE0-D3(BJ)": 3.26, "r²SCAN-D4": 3.16, "B2GP-PLYP-D3(BJ)": 3.44, "CCSD(T)": 3.2}, "agreement": "They agree on its sign, and span 0.28 eV (8% of ωB97M-V's).", "of_which_eV": {"zero-point": 0.0, "spin–orbit": -0.06}}, "anion's_vertical_detachment_energy": {"eV": {"ωB97M-V": 3.41, "PBE0-D3(BJ)": 3.33, "r²SCAN-D4": 3.21, "B2GP-PLYP-D3(BJ)": 3.53, "CCSD(T)": 3.25}, "agreement": "They agree on its sign, and span 0.32 eV (9% of ωB97M-V's).", "of_which_eV": {"spin–orbit": -0.06}}, "the_ion's_relaxation_from_the_neutral's_structure_in_ωB97M-V_eV": -0.07, "the_extra_electron's_orbital_in_the_relaxed_anion_in_ωB97M-V": {"percent_on": {"S 3p": 70, "Ir 5d": 30}, "rms_radius_Å": 1.8, "without_that_electron_it_is_a": "doublet"}}, "breaking": {"a_threshold_is": "The least energy that an electron has to bring, for two parts at rest in their lowest forms. An ion can appear later than that, since no barrier or rate of breaking is calculated, and attachment happens only at the molecule's resonances, which aren't calculated either. A negative threshold means that the step gives out energy. To break a bond into neutrals or an ion pair, an electron usually has to excite the molecule first, which can take several eV more than the energy given. Only the breaks that are listed were calculated, and another, such as one within a ligand or the loss of H2 or HX, may need less.", "breaks": [{"parts": [{"species": "IrS2", "name": "iridium disulfide", "spins": {"IrS2": "doublet", "IrS2⁺": "singlet", "IrS2⁻": "singlet"}, "in_ωB97M-V_eV": {"adiabatic ionisation energy, to IrS2⁺ (rearranged)": 8.52, "adiabatic electron affinity": 3.14}, "notes": ["IrS2⁺ has 1 new S–S contact at a bonding distance (1.92 Å).", "In the search's def2-SVP, the lowest form with the neutral's bonds is a singlet 0.5 eV higher, which may not be a minimum."]}, {"species": "S", "name": "sulfur atom", "spins": {"S": "triplet", "S⁺": "quartet", "S⁻": "doublet"}, "in_ωB97M-V_eV": {"adiabatic ionisation energy": 10.38, "adiabatic electron affinity": 2.13}}], "thresholds": [{"bond dissociation energy at 0 K": "IrS3 → IrS2 + S", "eV": {"ωB97M-V": 3.62, "PBE0-D3(BJ)": 3.92, "r²SCAN-D4": 4.21, "B2GP-PLYP-D3(BJ)": 3.88, "CCSD(T)": 3.79}, "agreement": "They agree on its sign, and span 0.59 eV (16% of ωB97M-V's).", "of_which_eV": {"zero-point": -0.05, "spin–orbit": -0.18}}, {"dissociative ionisation": "e⁻ + IrS3 → IrS2⁺ (rearranged) + S + 2 e⁻", "eV": {"ωB97M-V": 12.14, "PBE0-D3(BJ)": 12.77, "r²SCAN-D4": 13.42, "B2GP-PLYP-D3(BJ)": 13.12, "CCSD(T)": 12.75}, "agreement": "They agree on its sign, and span 1.28 eV (11% of ωB97M-V's).", "of_which_eV": {"zero-point": -0.05, "spin–orbit": -0.1}, "dissociation_energy_of_IrS3⁺_into_these_in_ωB97M-V_eV": 3.44}, {"dissociative ionisation": "e⁻ + IrS3 → IrS2 + S⁺ + 2 e⁻", "eV": {"ωB97M-V": 14.01, "PBE0-D3(BJ)": 14.31, "r²SCAN-D4": 14.58, "B2GP-PLYP-D3(BJ)": 14.14, "CCSD(T)": 14.04}, "agreement": "They agree on its sign, and span 0.57 eV (4% of ωB97M-V's).", "of_which_eV": {"zero-point": -0.05, "spin–orbit": -0.18}, "dissociation_energy_of_IrS3⁺_into_these_in_ωB97M-V_eV": 5.31}, {"dissociative attachment": "e⁻ + IrS3 → IrS2⁻ + S", "eV": {"ωB97M-V": 0.48, "PBE0-D3(BJ)": 0.93, "r²SCAN-D4": 1.33, "B2GP-PLYP-D3(BJ)": 0.64, "CCSD(T)": 0.53}, "agreement": "They agree on its sign, and span 0.85 eV (177% of ωB97M-V's).", "of_which_eV": {"zero-point": -0.05, "spin–orbit": -0.08}, "dissociation_energy_of_IrS3⁻_into_these_in_ωB97M-V_eV": 3.8}, {"dissociative attachment": "e⁻ + IrS3 → IrS2 + S⁻", "eV": {"ωB97M-V": 1.5, "PBE0-D3(BJ)": 1.85, "r²SCAN-D4": 2.08, "B2GP-PLYP-D3(BJ)": 1.87, "CCSD(T)": 1.77}, "agreement": "They agree on its sign, and span 0.58 eV (39% of ωB97M-V's).", "of_which_eV": {"zero-point": -0.05, "spin–orbit": -0.2}, "dissociation_energy_of_IrS3⁻_into_these_in_ωB97M-V_eV": 4.82}, {"ion pair": "e⁻ + IrS3 → IrS2⁺ (rearranged) + S⁻ + e⁻", "eV": {"ωB97M-V": 10.01, "PBE0-D3(BJ)": 10.7, "r²SCAN-D4": 11.29, "B2GP-PLYP-D3(BJ)": 11.12, "CCSD(T)": 10.72}, "agreement": "They agree on its sign, and span 1.28 eV (13% of ωB97M-V's).", "of_which_eV": {"zero-point": -0.05, "spin–orbit": -0.12}}]}], "notes": ["In ωB97M-V the lowest dissociative ionisation here is e⁻ + IrS3 → IrS2⁺ (rearranged) + S + 2 e⁻, at 12.14 eV. It's the lowest in the other methods too.", "Of the thresholds given, the lowest whose ion keeps its own bonds is e⁻ + IrS3 → IrS2 + S⁺ + 2 e⁻, at 14.01 eV.", "In ωB97M-V the lowest dissociative attachment here is e⁻ + IrS3 → IrS2⁻ + S, at 0.48 eV. It's the lowest in the other methods too."]}, "structures": [{"species": "IrS3", "spin": "doublet", "⟨S²⟩_in_ωB97M-V": 0.99, "spins_relaxed": ["doublet", "quartet"], "starts_relaxed": {"by the learned potential": 34, "by DFT": 10}, "in_ωB97X-D3(BJ)": {"parts": [{"part": "Ir", "count": 1, "Hirshfeld_charge_e": 0.14, "Hirshfeld_spin": 0.3}, {"part": "S", "count": 2, "distances_Å": {"Ir–S": 2.075}, "Hirshfeld_charge_e": -0.06, "Hirshfeld_spin": 0.57}, {"part": "S", "count": 1, "distances_Å": {"Ir–S": 2.056}, "Hirshfeld_charge_e": -0.02, "Hirshfeld_spin": -0.45}], "angles_degrees": {"S–Ir–S": [115, 123]}, "zero_point_energy_eV": 0.123, "harmonic_wavenumbers_cm⁻¹": "103 145 171 493 534 538", "atoms_Å": "Ir 0.000 0.000 0.000; S 0.384 -2.038 0.083; S -1.897 0.504 -0.674; S 1.392 1.411 0.545"}}, {"species": "IrS3⁺", "spin": "singlet", "spins_relaxed": ["singlet", "triplet"], "starts_relaxed": {"by the learned potential": 36, "by DFT": 15}, "in_ωB97X-D3(BJ)": {"parts": [{"part": "Ir", "count": 1, "Hirshfeld_charge_e": 0.31}, {"part": "S", "count": 3, "distances_Å": {"Ir–S": 2.028}, "Hirshfeld_charge_e": 0.23}], "angles_degrees": {"S–Ir–S": [120]}, "zero_point_energy_eV": 0.14, "harmonic_wavenumbers_cm⁻¹": "117 175 175 598 598 601", "atoms_Å": "Ir 0.000 0.000 0.000; S 0.460 -1.973 0.088; S -1.839 0.586 -0.621; S 1.380 1.387 0.532"}}, {"species": "IrS3⁻", "spin": "triplet", "⟨S²⟩_in_ωB97M-V": 2.02, "spins_relaxed": ["singlet", "triplet", "quintet"], "electronic_energies_of_other_low_spins_over_this_one_eV": {"singlet": {"ωB97M-V": 0.31, "PBE0-D3(BJ)": 0.28, "r²SCAN-D4": 0.23, "B2GP-PLYP-D3(BJ)": 0.29, "note": "This is a mixture of spins (⟨S²⟩ is 1.02 in ωB97M-V), so the pure singlet's gap may differ much. It's probably about twice as large."}}, "starts_relaxed": {"by the learned potential": 54, "by DFT": 16}, "in_ωB97X-D3(BJ)": {"parts": [{"part": "Ir", "count": 1, "Hirshfeld_charge_e": 0.01, "Hirshfeld_spin": 0.8}, {"part": "S", "count": 3, "distances_Å": {"Ir–S": 2.097}, "Hirshfeld_charge_e": -0.34, "Hirshfeld_spin": 0.4}], "angles_degrees": {"S–Ir–S": [120]}, "zero_point_energy_eV": 0.124, "harmonic_wavenumbers_cm⁻¹": "117 159 160 517 517 529", "atoms_Å": "Ir 0.000 0.000 0.000; S 0.577 -2.012 -0.141; S -1.941 0.574 -0.550; S 1.363 1.437 0.689"}}], "notes_on_the_results": {"doubts": ["ωB97M-V is 0.71 eV from CCSD(T) for e⁻ + IrS3 → IrS2⁺ (rearranged) + S⁻ + e⁻ (and over 0.35 eV for the vertical ionisation energy and 1 more threshold), so the main value is unsure.", "CCSD(T) is unsure, since its triples move it by 0.77 eV for e⁻ + IrS3 → IrS2⁺ (rearranged) + S + 2 e⁻ (and over 0.6 eV for 1 more threshold).", "The double hybrid lies 0.81 eV outside the other functionals' range for the vertical ionisation energy (and over 0.6 eV for the adiabatic ionisation energy). Either side may be wrong, as where one determinant describes a species badly.", "In ωB97M-V, IrS3 is a mixture of spins (⟨S²⟩ is 0.99, against 0.75 for a pure doublet), and no energy is corrected for that.", "In ωB97M-V, IrS2 is a mixture of spins (⟨S²⟩ is 1.13, against 0.75 for a pure doublet), and no energy is corrected for that.", "The methods disagree on the spin of IrS2⁺: the triplet is lower in PBE0-D3(BJ) and B2GP-PLYP-D3(BJ), by up to 0.15 eV. The relaxed IrS2⁺ is taken as the singlet in every method.", "In ωB97M-V, IrS2⁺ is a mixture of spins (⟨S²⟩ is 0.52, against 0.00 for a pure singlet), and no energy is corrected for that.", "In ωB97M-V, IrS3 at the anion's structure is a mixture of spins (⟨S²⟩ is 1.07, against 0.75 for a pure doublet), and no energy is corrected for that."]}, "run_times": ["search over shapes, conformers and spins, with the learned potential OrbMol-v2, 2 runs (3 to 4 atoms): 13 to 15 s each on 4 vCPUs (AMD EPYC).", "ωB97X-D3(BJ) relaxations of a neutral species, with its vibrations, and its single points in four functionals and with spin–orbit coupling, and its ions at that structure, its Hartree–Fock orbitals and its dipole in small fields, in PySCF, 3 runs (1 to 4 atoms): 23 to 1,119 s each on 4 vCPUs (AMD EPYC).", "CCSD(T) in a quadruple-zeta basis, in PySCF, 7 runs (4 atoms): 125 to 1,102 s each on 16 vCPUs (AMD EPYC).", "search over the ions' shapes, conformers and spins, with the learned potential OrbMol-v2, 2 runs (3 to 4 atoms): 22 to 24 s each on 4 vCPUs (AMD EPYC).", "ωB97X-D3(BJ) relaxations of a cation, with its vibrations, and its single points in four functionals and with spin–orbit coupling, in PySCF, 4 runs (1 to 4 atoms): 10 to 1,458 s each on 4 vCPUs (AMD EPYC).", "ωB97X-D3(BJ) relaxations of an anion, with its vibrations, and its single points in four functionals and with spin–orbit coupling, in PySCF, 3 runs (1 to 4 atoms): 16 to 1,901 s each on 4 vCPUs (AMD EPYC).", "CCSD(T) in a quadruple-zeta basis, in PySCF, 6 runs (3 atoms): 95 to 503 s each on 8 vCPUs (AMD EPYC).", "CCSD(T) in a quadruple-zeta basis, in PySCF, 3 runs (1 atoms): 6 to 7 s each on 4 vCPUs (AMD EPYC)."]}